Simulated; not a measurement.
{"formula": "KHPo", "space_group": "Pm", "property": "optical response and colour of a metal", "method": {"name": "r²SCAN+rVV10", "program": "dft", "known_error": "In our tests on 21 metals, its reflectance near 633 nm missed the measured one by 4 percentage points in the median, but by 19 to 28 in copper, TiN and AuAl₂, and in an earlier test by 38 in VN."}, "notes": ["The spectrum is that of independent particles, without local fields or spin–orbit coupling. The free electrons' damping isn't calculated, but taken as 0.1 eV. The transitions between bands are smeared by 0.1 eV, and their lifetimes, which would smooth peaks and dips, are left out.", "The lowest plasmon is taken as the first energy at which ε₁ rises through zero with an ε₂ under 2, or under 5 if that zero is sharp. The strongest peak of energy loss can lie far higher.", "The remaining notes are on the crystal's structure and ground state.", "The crystal's structure is within 0.1 Å of space group Amm2.", "Nearly all the compounds of Po from which the hull is built are copies of like elements' compounds, so a missing competing phase is likelier than usual."], "caution": "Some of these results are doubtful; see the notes after them.", "structure": {"cell": {"a": 5.606, "b": 6.456, "c": 5.639, "beta": 117.64}, "sites": [["K", "1a", 0, 0, 0], ["K", "1b", 0.3222, 0.5, 0.6849], ["H", "1a", 0.2399, 0, 0.6411], ["H", "1a", 0.3667, 0, 0.7729], ["Po", "2c", 0.6606, 0.2501, 0.3434]], "relaxed_in": "r²SCAN+rVV10", "starting_structure": "a guess, made by putting other elements into another crystal's structure, with its cell estimated from like compounds, by learned potentials and a fit to DFT's volumes"}, "values": {"unscreened_plasma_energy_of_free_electrons_eV": 3.33, "least_unscreened_plasma_energy_over_polarisations_eV": 0.7, "polarisation_of_plasmon_and_onset": "in the direction in which the crystal conducts best", "lowest_plasmon_eV": 2.94, "interband_onset_eV": 3.66, "width_of_clear_window_above_plasmon_eV": 0.71, "reflectance_percent": {"450 nm": 26, "550 nm": 39, "633 nm": 39, "650 nm": 39}, "permittivity_at_633_nm": {"ε1": 1.1, "ε2": 0.2}, "interband_ε2": {"0.5 eV": 0.0, "0.75 eV": 0.01, "1 eV": 0.11, "1.25 eV": 0.13, "1.5 eV": 0.1, "2 eV": 0.05, "3 eV": 0.22, "5 eV": 6.8}, "colour_CIELAB": {"L*": 68, "a*": -6, "b*": 16, "C*": 17}, "sunlight_absorbed_by_an_opaque_piece_percent": 64, "daylight_through_a_10_nm_film_percent": 85, "width_of_hyperbolic_range_eV": 2.38, "absorption_of_a_small_sphere_in_water_um2_per_um3": {"400 to 700 nm": 27, "700 to 1350 nm": 1.0}, "mean_interband_ε2_from_800_to_2500_nm": 0.08}, "ground_state": {"method": "r²SCAN+rVV10", "program": "dft", "energy_above_hull_meV_per_atom": 21, "magnetic_order": "none"}, "notes_on_the_results": {"notes": ["A reflectance is a flat surface's at normal incidence, and the colour is that of its mirror reflection in daylight. They and ε are means over polarisations. The film is free-standing, and the sunlight is AM1.5G. The sphere is far smaller than the wavelength, and a value for a range is a mean over photon energy.", "The crystal is so anisotropic that the film is calculated from the whole tensor of ε, and not from its mean. The film's value is the daylight that passes through flat grains which are much wider than the wavelength, averaged over all their orientations, for unpolarised light that falls face on. A single crystal 10 nm thick would pass 61 to 96%, depending on its orientation. A film whose grains are far smaller than its thickness would pass 78%, by Bruggeman's effective medium. We haven't tested either model of the grains against a measured film, and grains of a size between them can give a value outside both.", "The free electrons' plasma energy is 3.33 eV (5.7 along b, 0.8 at 19° from a and 0.7 at 46° from c). The plasmon is given for light polarised in the direction in which the crystal conducts best. With the transitions between bands, the lowest plasmon lies at 2.94 eV, where that polarisation's ε₁ rises through zero and ε₂, with the free electrons' part, is 0.56.", "Up to 8 eV, the mean ε₂ of the transitions between bands has local peaks of 6.9 at 4.9 eV and 4.4 at 6.4 eV. For light polarised in the direction in which the crystal conducts best, the ε₂ of the transitions between bands first reaches 1 at 3.66 eV. It stays under 1 from the plasmon up to 3.66 eV, which is a clear window of 0.71 eV.", "At 633 nm, by axis, ε is −5.2 + 0.53i along b, 4.1 + 0.03i at 27° from a and 4.4 + 0.05i at 55° from c. Depending on the polarisation, the reflectance runs from 11 to 93%, a contrast of 81 points by the unrounded values.", "Between 0.5 and 5 eV, a small sphere of it in water absorbs with its most prominent peak at 2.18 eV, where its cross-section for each volume is 205 μm² per μm³ and ε is −3.5 + 0.37i for the polarisation that absorbs most. The sphere's plasmon needs ε₁ near −3.5 and a small ε₂.", "From 0.39 eV to 2.77 eV the crystal is hyperbolic: ε₁ is negative for one polarisation and positive for another, and in both larger in size than ε₂. The loss matters least at 1.76 eV, where ε is −7.2 + 0.72i along b and 4.0 + 0.04i at 27° from a. Its lower end is set by the positive ε₁, and just beyond it ε is 0.75 + 0.85i at 52° from c. Its upper end is set by the negative ε₁, and just beyond it ε is −0.46 + 0.48i along b.", "Its free electrons move almost only along one direction. Such a metal often opens a gap by a Peierls distortion, which needs a larger cell or less symmetry than the relaxation allows.", "The remaining notes are on the crystal's structure and ground state.", "The crystal's relaxation began in space group P1 with 6 atoms in the primitive cell, and ended within 0.03 Å of the higher symmetry of space group Pm."]}, "run_times": {"this_property": ["r²SCAN+rVV10 single point with independent-particle optics (6 atoms, 360 k-points, 50 empty bands, k·p interpolation between the k-points): 87 min on 4 vCPUs (Intel Xeon)."]}}